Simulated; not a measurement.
{"formula": "BaPdPtBi2", "space_group": "P2_1/m", "property": "relaxed structure and formation energy", "method": {"name": "r²SCAN+rVV10", "program": "dft"}, "notes": ["A learned potential took the relaxation's first steps, and DFT finished it. No distortion of lower symmetry was looked for, except any that an order of spins or orbitals brings, so the crystal may be unstable against one.", "The values with spin–orbit coupling rest on a further run, with no atom moved. All the others leave it out. In our tests on four compounds of Pb, formation energies lay 0.12 eV per atom below measured enthalpies on average without the coupling, and 0.03 below with it.", "The hull is built from a list of measured and predicted phases of these elements, in the same method. Most of those were relaxed by a learned potential and then loosely by DFT, which in a few left the potential's cell as it was.", "In our tests the cohesive energies of 22 transition metals missed by 0.4 eV per atom on average, and a compound carries its elements' errors in proportion.", "Without spin–orbit coupling, which lowers free atoms of Tl, Pb, Bi and Po, the cohesive energy is too high.", "The states at the Fermi level are averaged over about 0.1 eV.", "A label such as Bi1 counts that element's sites, in the structure's order.", "The formation energy is relative to bcc Ba, fcc Pd (ferromagnetic in r²SCAN+rVV10, unlike the real metal; the moments lower that metal by about 10 meV per Pd atom), fcc Pt and rhombohedral Bi."], "structure": {"cell": {"a": 5.007, "b": 4.834, "c": 10.748, "beta": 92.08}, "sites": [["Ba", "2e", 0.2382, 0.25, 0.2421], ["Pd", "2e", 0.2564, 0.25, 0.6256], ["Pt", "2e", 0.8225, 0.25, 0.0015], ["Bi", "2e", 0.3057, 0.25, 0.8841], ["Bi", "2e", 0.7498, 0.25, 0.503]], "relaxed_in": "r²SCAN+rVV10", "before_relaxation": {"source": "a calculated one, made by putting other elements into a structure from the Materials Project or the Crystallography Open Database and relaxing it with the learned potential PET-OMat", "space_group": "P2_1/m", "cell": {"a": 5.124, "b": 4.904, "c": 10.844, "beta": 92.51}, "sites": [["Ba", "2e", 0.2345, 0.25, 0.2443], ["Pd", "2e", 0.2631, 0.25, 0.6268], ["Pt", "2e", 0.8264, 0.25, 0.0012], ["Bi", "2e", 0.3101, 0.25, 0.8888], ["Bi", "2e", 0.7525, 0.25, 0.5024]]}}, "values": {"formation_energy_eV_per_atom": -0.688, "energy_above_hull_meV_per_atom": 23, "cohesive_energy_eV_per_atom": 4.27, "band_gap_eV": 0.0, "states_at_fermi_level_per_eV_per_atom": 0.48, "unenhanced_sommerfeld_coefficient_mJ_per_K2_per_mol_of_atoms": 1.13, "density_g_per_cm3": 10.94, "volume_Å3_per_atom": 26.0, "magnetic_order": "none", "formation_energy_with_spin_orbit_eV_per_atom": -0.629, "band_gap_with_spin_orbit_eV": 0.0, "states_at_fermi_level_with_spin_orbit_per_eV_per_atom": 0.49, "dimensions_of_bonding": 3, "is_polar": false, "nearest_neighbours_Å": {"Pt–Bi": 2.77, "Pd–Bi": 2.78, "Ba–Pt": 3.26}, "neighbours": {"Ba": "4 Pt (1 at 3.26, 2 at 3.57 and 1 at 3.97 Å), 9 Bi at 3.62 to 3.87 Å and 4 Pd (2 at 3.74 and 2 at 3.78 Å)", "Pd": "5 Bi (3 at 2.78, 1 at 2.82 and 1 at 2.84 Å) and 4 Ba (2 at 3.74 and 2 at 3.78 Å)", "Pt": "4 Bi (1 at 2.77, 2 at 2.80 and 1 at 2.84 Å), 2 Pt at 3.00 Å and 4 Ba (1 at 3.26, 2 at 3.57 and 1 at 3.97 Å)", "Bi1": "4 Pt (1 at 2.77, 2 at 2.80 and 1 at 2.84 Å), 1 Pd at 2.78 Å and 5 Ba (2 at 3.62, 2 at 3.85 and 1 at 3.87 Å)", "Bi2": "4 Pd (2 at 2.78, 1 at 2.82 and 1 at 2.84 Å), 4 Bi at 3.48 Å and 4 Ba (2 at 3.65, 1 at 3.73 and 1 at 3.79 Å)"}, "lowest_mixture_of_other_formulas": [{"formula": "BaPd2Bi2", "space_group": "P2_1/m", "share_of_atoms": 0.5, "formation_energy_eV_per_atom": -0.706, "structure_is_from": "the Materials Project"}, {"formula": "BaPt2Bi2", "space_group": "P2_1/m", "share_of_atoms": 0.5, "formation_energy_eV_per_atom": -0.691, "structure_is_by_analogy": true}], "energy_above_that_mixture_meV_per_atom": 11}, "notes_on_the_results": {"notes": ["The crystal lies 23 meV per atom above another structure of this formula, one from OQMD in space group P2_1/m too but with its atoms arranged differently. That structure has a formation energy of −0.711 eV per atom and 26.0 Å³ per atom, and is listed with 10 atoms in its primitive cell. On its own mesh of k-points, that structure's gap is zero in r²SCAN+rVV10.", "No lower state came from starting with parallel or opposed spins."], "on_the_method": {"known_error": "On compounds with a large volume per atom in our tests, it missed measured formation enthalpies by 0.06 eV per atom and volumes by 1.7% on average. Its competing phases and elements may have used any of our builds. Put on one zero, their energies agreed within 0.13 meV per atom in nine of ten, but about one magnetic run in fifty ended in another state."}}, "run_times": {"relaxation_and_ground_state": ["The learned potential PET-MAD, first guess at the structure, which DFT may not use (10 atoms): 12 s on 4 vCPUs (Intel Xeon).", "r²SCAN+rVV10 single point, 4 runs (10 atoms): from 13 s (140 k-points, light settings) to 18 s (128 k-points, light settings) on 4 vCPUs (AMD EPYC), summing to 61 s.", "r²SCAN+rVV10 single point, 9 runs: from 9 s (10 atoms, 120 k-points, spin-polarised, light settings) to 32 s (20 atoms, 64 k-points, spin-polarised, light settings) on 16 vCPUs, summing to 2.5 min.", "r²SCAN+rVV10 relaxation, 2 runs (10 atoms, 5 steps): 14 s (144 k-points) and 27 s (360 k-points) on 16 vCPUs (AMD EPYC).", "r²SCAN+rVV10 single point with band energies (10 atoms, 168 k-points, bands at 248 k-points): 17 s on 16 vCPUs (AMD EPYC).", "r²SCAN+rVV10 single point with density of states (10 atoms, 72 k-points, 576-point k-mesh for the density of states): 18 s on 16 vCPUs (AMD EPYC).", "r²SCAN+rVV10+SOC single point with density of states (10 atoms, 72 k-points, 576-point k-mesh for the density of states): 51 s on 16 vCPUs (AMD EPYC).", "Together these used 79 vCPU-minutes."]}}